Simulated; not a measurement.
{"material": "amorphous Si₅₁Ge₂₅Sr₂₄ oxide", "nominal_atomic_percent": {"Ge": 9.06, "O": 63.77, "Si": 18.48, "Sr": 8.7}, "how_its_cells_were_made": "The learned potential PET-MAD-S 1.6 cooled 6 melts of about 99 atoms (starting temperature 3700 to 4200 K) at 82 to 92 K/ps, with its pressure corrected to DFT's, to 45% of their starting temperature, and then to 300 K in a few ps. VASP, in r²SCAN+rVV10 without spin, then relaxed each glass's atoms and volume at 0 K. Springs kept the hot anions from pairing. So fast a quench leaves more disorder than a real glass has, and the composition may really crystallise or unmix.", "cell": "Number 1 of 6. One cell's values scatter about the glass's.", "atoms_in_the_cell": {"Ge": 9, "O": 65, "Si": 19, "Sr": 9}, "structure": {"method": "A learned potential's quench, last relaxed in r²SCAN+rVV10 by our DFT code.", "cubic_cell_side_angstrom": 11.567, "positions_angstrom": {"Ge": [[11.45, 2.85, 2.92], [11.41, 6.69, 11.44], [10.03, 8.18, 9.03], [6.68, 11.5, 1.31], [8.46, 2.59, 1.7], [2.39, 6.23, 3.2], [10.54, 11.21, 9.84], [8.04, 6.93, 6.81], [4.48, 8.61, 3.12]], "O": [[9.81, 2.13, 2.65], [10.97, 0.67, 11.36], [4.6, 9.53, 6.11], [2.88, 7.94, 3.37], [10.56, 4.35, 3.4], [1.01, 2.02, 6.98], [11.01, 9.71, 10.73], [0.91, 6.0, 10.23], [4.03, 6.47, 9.18], [0.53, 8.02, 0.73], [9.75, 6.69, 3.43], [4.11, 4.51, 7.25], [6.67, 8.11, 6.71], [11.2, 8.75, 4.53], [4.95, 8.28, 1.51], [0.94, 3.81, 1.87], [9.1, 0.66, 9.43], [7.28, 6.91, 1.3], [4.14, 7.1, 6.62], [3.5, 3.18, 2.71], [11.17, 5.18, 8.04], [0.59, 1.29, 2.23], [5.53, 11.06, 9.45], [4.29, 1.77, 10.37], [8.5, 8.73, 3.84], [7.27, 1.4, 2.27], [10.63, 5.67, 1.07], [9.81, 9.19, 1.51], [10.53, 0.85, 5.6], [0.61, 2.6, 4.55], [9.98, 7.17, 10.52], [0.61, 10.52, 1.4], [6.03, 2.41, 5.55], [10.29, 3.3, 6.5], [6.77, 1.87, 9.86], [8.67, 2.52, 11.49], [2.85, 5.52, 1.68], [9.46, 7.5, 5.96], [9.68, 9.86, 8.73], [11.02, 2.74, 8.97], [4.21, 0.52, 5.61], [5.12, 1.61, 7.86], [2.22, 10.29, 5.24], [7.41, 5.55, 6.05], [4.39, 10.27, 3.64], [8.8, 4.14, 8.65], [9.42, 11.09, 3.27], [5.47, 7.71, 4.34], [8.54, 7.39, 8.44], [5.99, 7.79, 10.59], [7.82, 0.0, 11.51], [5.1, 5.89, 0.14], [7.23, 10.04, 2.08], [5.1, 0.4, 1.06], [7.59, 4.08, 1.82], [0.66, 6.52, 3.11], [6.41, 5.34, 9.47], [2.04, 0.84, 0.07], [0.03, 7.72, 8.32], [1.96, 2.25, 9.41], [1.99, 6.2, 7.7], [2.67, 5.51, 4.71], [0.28, 0.2, 8.79], [6.8, 0.01, 6.44], [2.89, 3.35, 0.14]], "Si": [[3.63, 5.94, 7.69], [3.78, 10.58, 5.15], [11.22, 9.39, 0.74], [5.61, 1.08, 6.35], [9.82, 7.99, 4.46], [8.76, 9.81, 2.63], [8.13, 1.27, 10.56], [10.89, 5.76, 2.72], [5.91, 7.3, 0.63], [0.65, 6.22, 8.62], [2.54, 3.9, 1.66], [11.33, 2.17, 5.9], [5.34, 6.31, 10.11], [0.67, 1.76, 8.57], [5.37, 1.04, 9.38], [10.23, 3.84, 8.06], [5.24, 8.06, 5.94], [2.75, 2.01, 10.78], [0.64, 0.51, 0.82]], "Sr": [[7.19, 10.01, 8.29], [5.3, 2.79, 1.13], [3.3, 3.22, 5.25], [6.55, 3.83, 7.62], [1.56, 7.97, 5.74], [0.21, 11.04, 4.01], [8.3, 5.21, 10.95], [7.4, 5.91, 3.47], [8.29, 1.03, 4.73]]}}, "density": {"method": "The volume that VASP's r²SCAN+rVV10 gave after the learned potential's quench.", "known_error": "It was 4% from the measured density (root mean square) in 45 oxide glasses and dense films.", "g_per_cm3": 3.24}, "thermal_conductivity": {"method": "Calculated by the harmonic theory of Allen and Feldman, in r²SCAN+rVV10 without spin, by our plane-wave PAW DFT code. That relaxed the cell's atoms again at its volume, to 0.003 eV/Å, and found its force constants by perturbation theory, at 500 eV and Γ. They were interpolated to 4×4×4 wavevectors, with the long-ranged forces of the Born charges. A mode's diffusivity sums its couplings to the others by the heat flux, and we gave that sum's delta function a Gaussian's standard deviation of 1.2 meV, which is four spacings of the lower half of the modes. The modes have Bose–Einstein statistics, and the structure is frozen at every temperature. Anharmonicity, the long free paths of sound waves, any electrons' heat and a film's interfaces are left out.", "known_error": "It usually reads low, and it failed its check on films. For about 55 bulk oxide glasses at room temperature, it gave a median 0.8 of the measured value, and 0.65 to 1.1 for eight in ten. About a quarter of those were measured as diffusivities, which we multiplied by our own heat capacities. For 19 oxide and nitride films the median was 0.8 too, but that range was 0.5 to 1.6, and it predicted the changes between one laboratory's films no better than assuming none. In–Zn and In–Ga–Zn oxides read 0.45 to 0.75, and no oxide of Hf or Zr could be checked. Other temperatures are nearly unchecked, and the cold values can be much lower still, as Si₃N₄'s was at 100 K.", "cautions": ["Some of these results are doubtful; see the notes after them."], "at_300_k_w_per_m_k": 0.572, "along_x_y_and_z_at_300_k_w_per_m_k": [0.558, 0.52, 0.637], "by_temperature_w_per_m_k": {"100 K": 0.35, "150 K": 0.442, "200 K": 0.5, "250 K": 0.541, "300 K": 0.572, "400 K": 0.613, "500 K": 0.639, "600 K": 0.657}, "notes_on_the_results": {"cautions": ["In this cell, some interpolated modes away from Γ are imaginary, and are left out."]}}, "dielectric_response": {"method": "Perturbation theory in r²SCAN+rVV10 by our DFT code, on a shifted 2×2×2 mesh, with the ions' part from the harmonic modes at Γ. One soft mode can dominate that part in a cell.", "known_error": "These weren't themselves checked against measurements. In 356 oxide cells both constants were a median 2% above those of a method in VASP, whose static constant erred by about 25% against measured oxides. That one was 1.6 to 1.8 times too high for five of nine films with much La or Zr, and only 0.4 to 0.6 of the four highest measured constants, those of Nb₂O₅, SrTa₂O₆, LaLuO₃ and a bismuth borate.", "electronic_dielectric_constant": 2.5, "static_dielectric_constant": 7.24, "mean_born_charges_e": {"Ge": 3.17, "O": -1.68, "Si": 3.11, "Sr": 2.4}}, "run_times": ["r²SCAN+rVV10 relaxation, perturbation theory with a field and Allen–Feldman sums in our DFT code (102 atoms): 520 s on 16 vCPUs (AMD EPYC)."]}